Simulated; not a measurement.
{"step": "CH3C(CH2)CH2* → tmm* + H*", "abbreviations": {"tmm": "trimethylenemethane, C4H6"}, "face": "ε-TaN(10-11)", "about": "Part of a network of reactions for the thermal atomic layer deposition of TaN on itself. The slab was cut from the crystal at rev-vdW-DF2's lattice (a = 5.210, c = 2.913 Å), and is 9.2 Å thick, with its lowest 58% of atoms held and N outermost. In rev-vdW-DF2 it had the lowest surface energy of 12 endings with the film's own formula, of 4 low-index faces that aren't polar, each in its smallest cell. In rev-vdW-DF2's tests of this slab with Cl, CO and an adatom, a finer k-mesh than the energies' moved an energy of adsorption by up to 0.02 eV (0.7%), a wider cell (where the site was the same) by 0.006 eV (0.3%), and more held layers by 0.03 eV (1.1%), where the percentages are of those energies' mean size. Vibrations are taken on a rigid slab, so by the reduced mass the stretch of a bond to one of its N, other than H's, can be a quarter or more too low. The film is taken to be this form of the crystal, though it may grow in another, or be amorphous.", "method": "Plane-wave PAW DFT in our DFT code. rev-vdW-DF2 made the structures and vibrations, from starts that learned potentials proposed, and r²SCAN+rVV10, optB88-vdW and RPBE are single points on those structures. optB88-vdW is close kin to rev-vdW-DF2, so their agreement shows little, and RPBE has no dispersion, so it binds large fragments too weakly. A star marks what is adsorbed. Each fragment is alone in its cell on a clean face, where a film that grows is crowded and rough. Energies are electronic, with no zero-point energy unless they say so. The slab is Ta48N48, with its lowest 56 atoms held, in a cell of 1.12 nm² by 25 Å, with a dipole correction. Its k-mesh is 2×2 shifted for structures and 3×3 shifted for energies, which are extrapolated from a Gaussian smearing of 0.2 eV. Each energy had a search for lower electronic states. rev-vdW-DF2's also tested for a magnet, and the other methods have spin only where it found one. Wavenumbers are with the slab held still, so by the reduced mass the stretch of a bond to one of its atoms is too low, by up to about half where that atom is much the lighter. Reactants and products are each at their lowest found, and apart, from runs that aren't among those timed here. Atoms count as bonded within 1.22 times the sum of their covalent radii plus 0.1 Å, and hollows of different stacking aren't told apart.", "search": "The learned potential PET-MAD began 18 scans and 40 guesses with the bonds half made, and refined the lowest, which it also tried at 24 other places. Another learned potential climbed from 32 copies of the lowest tops. DFT tried 4 of the lowest paths, and a lower one may exist. Moves between sites and conformers are taken to be faster than the step. One calculator jumped between all these structures, which is the likely cause of any warning on its trajectory's energy.", "known_errors": ["Against 15 barriers of small molecules on Ru, Rh, Ir and NiAl, derived from measurements (three are those of functionals that match molecular beams, one of them RPBE), the mean absolute error was 0.41 eV (46% of the mean size) in rev-vdW-DF2, 0.50 (55%) in r²SCAN+rVV10, 0.35 (39%) in optB88-vdW and 0.16 (18%) in RPBE. On average rev-vdW-DF2 put the 7 from the gas 0.56 eV (77%) too low, the 5 splittings on the surface 0.29 eV (31%) too low and the 3 recombinations 0.28 eV (22%) too high. In rev-vdW-DF2, 29 differences between them of over 0.2 eV (0.87 on average) were 58% off, and 86% had the right sign. So rev-vdW-DF2 missed our pass mark (0.2 eV and 25%, with differences under 50% off and 85% right in sign). RPBE met it. Trends between faces are barely tested. No measured case had a halogen, a precursor or a large ligand, or was on Mo or a silicide.", "A random 162 steps were searched again on PET-MAD alone, about three times as hard and from another seed. In rev-vdW-DF2 its top was over 0.1 eV lower (about 14% of a typical barrier) in 24, and that much higher in 11. Only 10 of the lower ones were converged saddles that lead to the products, and those were at most 0.5 eV lower.", "As a test of the program alone, VASP made r²SCAN+rVV10 single points on the same structures for 1099 steps of smaller fragments without spin. Its barriers differed from our DFT code's by a mean 0.004 eV (0.6% of their mean size), and by at most 0.03."], "outcome": "The top is a saddle that was converged on DFT's forces, with a negative curvature along its mode. DFT relaxations from its two sides gave the structures before and after it. Those could stop at 0.05 eV/Å, so either may be a shelf and no true minimum.", "top_above_the_reactants_eV": {"rev-vdW-DF2": 0.62, "r²SCAN+rVV10": 0.66, "optB88-vdW": 0.64, "RPBE": 0.67, "range": "0.05 eV, 8% of their mean size (0.04 eV without RPBE)"}, "reaction_energy_eV": {"rev-vdW-DF2": -0.83, "r²SCAN+rVV10": -0.91, "optB88-vdW": -0.86, "RPBE": -0.74, "range": "0.17 eV, 20% of their mean size (0.08 eV without RPBE)", "signs": "agree"}, "rates": {"about": "By transition-state theory, at kT/h over the highest in free energy of the top and the two sides, with no tunnelling, diffusion or count of equivalent paths. Where two fragments meet, a constant is per site, and is to be multiplied by both coverages. The adsorbate's atoms vibrate harmonically on a rigid slab, with imaginary modes and those under 50 cm⁻¹ raised to that, which understates the entropy of what is loosely bound.", "°C": [200, 300, 400], "forward": {"rev-vdW-DF2_zero_point_change_to_the_top_eV": -0.1, "rev-vdW-DF2_prefactor_over_the_top_at_300_°C_per_s": "8.3e+12", "log10_rate_constant_per_s": {"rev-vdW-DF2": [7.3, 8.3, 9.1], "r²SCAN+rVV10": [6.9, 8.0, 8.8], "optB88-vdW": [7.1, 8.2, 8.9], "RPBE": [6.8, 7.9, 8.7], "range": [0.5, 0.4, 0.4], "range_without_RPBE": [0.4, 0.3, 0.3]}}, "backward": {"rev-vdW-DF2_zero_point_change_to_the_top_eV": -0.04, "rev-vdW-DF2_prefactor_over_the_top_at_300_°C_per_s": "8.5e+12", "log10_rate_constant_per_s": {"rev-vdW-DF2": [-2.1, 0.6, 2.5], "r²SCAN+rVV10": [-3.4, -0.5, 1.5], "optB88-vdW": [-2.6, 0.1, 2.1], "RPBE": [-1.7, 0.9, 2.7], "range": [1.7, 1.4, 1.2], "range_without_RPBE": [1.3, 1.1, 1.0]}}}, "in_rev-vdW-DF2": {"apart": {"CH3C(CH2)CH2*": "C to 2 Ta (×2); C to 1 Ta (×2); H to 1 Ta", "tmm*": "C to 2 Ta; C to 1 Ta (×3)", "H*": "H to 2 Ta"}, "along_the_path": {"before": {"eV_against_the_top_on_the_structures_mesh": -0.6, "parting_C8–H11_Å": 1.13, "bonded": "C to 2 Ta (×2); C to 1 Ta (×2); H to 1 Ta"}, "top": {"eV_against_the_top_on_the_structures_mesh": 0.0, "parting_C8–H11_Å": 1.57, "bonded": "C to 2 Ta; C to 1 Ta (×3); H to 1 Ta"}, "after": {"eV_against_the_top_on_the_structures_mesh": -0.93, "parting_C8–H11_Å": 2.81, "bonded": "C to 2 Ta; C to 1 Ta (×3); H to 3 Ta"}}, "at_the_top": {"bonds_to_the_slab_Å": {"C1–Ta(s)": [2.36, 2.54], "C4–Ta(s)": [2.37], "C5–Ta(s)": [2.32], "C8–Ta(s)": [2.4], "H11–Ta(s)": [1.9]}, "own_bonds_Å": {"C1–C4": 1.46, "C4–C5": 1.47, "C4–C8": 1.45}, "bader_charge_e": -1.05, "bader_charges_e": {"C1": -0.45, "C4": -0.14, "C5": -0.3, "C8": -0.16}, "work_function_eV": {"clean": 4.28, "with_it": 3.99}, "d_band_centre_of_the_bonded_atoms_when_clean_eV": 0.94, "largest_move_of_a_slab_atom_Å": 0.16, "wavenumbers_cm-1": "996i 106 154 218 299 364 379 414 464 566 625 668 701 807 900 955 988 1021 1038 1046 1106 1284 1312 1378 1399 1405 1522 2930 2934 2997 3035 3051 3083", "structure_Å": "C1 0.00 0.00 1.03; H2 0.81 0.58 1.48; H3 0.22 -1.08 1.09; C4 -1.34 0.33 1.49; C5 -2.36 -0.73 1.46; H6 -3.27 -0.48 2.02; H7 -1.94 -1.69 1.82; C8 -1.57 1.72 1.84; H9 -0.77 2.19 2.43; H10 -2.58 1.96 2.18; H11 -1.53 2.88 0.79; Ta(s) 0.44 -1.08 -1.23; Ta(s) -0.88 1.60 -0.46; Ta(s) -3.05 -1.07 -0.73"}}, "run_times": ["a search for a fragment's poses with the learned potential PET-MAD (107 atoms): 478 s on 16 vCPUs (AMD EPYC).", "a search for a step's saddles with the learned potential PET-MAD (107 atoms): 1,343 s on 16 vCPUs (Intel Xeon).", "rev-vdW-DF2 search for a saddle and its ends in our DFT code, with the learned potential PET-MAD choosing the steps, 2 runs (107 atoms): 997 to 1,331 s each on 16 vCPUs (AMD EPYC, Intel Xeon).", "rev-vdW-DF2 relaxation of a slab in our DFT code (96 atoms): 72 s on 16 vCPUs (AMD EPYC).", "rev-vdW-DF2 single point on a slab in our DFT code, with a search for lower electronic states, 3 runs (96 to 107 atoms): 51 to 1,028 s each on 16 vCPUs (AMD EPYC, Intel Xeon).", "r²SCAN+rVV10 single point on a slab in our DFT code, with a search for lower electronic states, 2 runs (96 to 107 atoms): 514 to 774 s each on 16 vCPUs (Intel Xeon).", "optB88-vdW single point on a slab in our DFT code, with a search for lower electronic states, 2 runs (96 to 107 atoms): 78 to 196 s each on 16 vCPUs (AMD EPYC, Intel Xeon).", "RPBE single point on a slab in our DFT code, with a search for lower electronic states, 2 runs (96 to 107 atoms): 73 to 153 s each on 16 vCPUs (AMD EPYC, Intel Xeon).", "searches for saddles and their ends with a learned potential, and not DFT (107 atoms): 40 s on one shared H100.", "rev-vdW-DF2 force constants of an adsorbate by finite differences in our DFT code, 2 runs (107 atoms): 809 to 1,180 s each on 16 vCPUs (AMD EPYC, Intel Xeon)."]}